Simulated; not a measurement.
{"formula": "ScIBr2", "space_group": "C2/m", "property": "spin–orbit splittings at the band edges", "method": {"name": "r²SCAN with spin–orbit coupling", "program": "dft", "known_error": "In our tests on 11 semiconductors with no atom heavier than tellurium, r²SCAN's split-off energies were typically 5% under the measured ones (in Carrier and Wei, arXiv:cond-mat/0403409), while its gaps are usually too narrow, and its spin splittings have had only one test against measurement (Sakano et al., arXiv:1205.3005)."}, "notes": ["The bands, and so the gap, were made self-consistent with spin–orbit coupling, with no atom moved.", "The crystal has an inversion, which with time reversal keeps every level twofold, so no band's spins are split.", "Coordinates of k are in the reciprocal axes of the conventional cell.", "The remaining notes are on the crystal's structure and ground state.", "The gap of a halide in r²SCAN+rVV10 is typically 25 to 35% too narrow, by our tests.", "With spin–orbit coupling a gap in r²SCAN+rVV10 is usually too narrow, so it needn't be nearer the real one than the gap without."], "caution": "Some of these results are doubtful; see the notes after them.", "structure": {"cell": {"a": 6.696, "b": 12.174, "c": 6.735, "beta": 105.77}, "sites": [["Sc", "4g", 0, 0.1702, 0], ["I", "4i", 0.2294, 0, 0.2605], ["Br", "8j", 0.2412, 0.3197, 0.2346]], "relaxed_in": "r²SCAN+rVV10", "starting_structure": "a calculated one, made by putting other elements into a structure from the Materials Project or the Crystallography Open Database and relaxing it with the learned potential PET-OMat"}, "values": {"r²SCAN_gap_without_the_coupling_eV": 2.74, "r²SCAN_gap_with_the_coupling_eV": 2.5, "valence_top_at": "Γ", "conduction_bottom_at": "zone-boundary point k = (0, 1, 0)", "valence_spin_splitting_meV": 0, "valence_spin_splitting_coefficient_α_eV_Å": 0, "conduction_spin_splitting_meV": 0, "conduction_spin_splitting_coefficient_α_eV_Å": 0}, "ground_state": {"method": "r²SCAN+rVV10", "program": "dft", "energy_above_hull_meV_per_atom": 5, "magnetic_order": "none"}, "notes_on_the_results": {"notes": ["Without the coupling, the valence edge at Γ has three levels within 138 meV. With it, the second pair of levels there lies 104 meV lower than the first, and the third 444 meV lower. The closest fit to one threefold level has a split-off energy of 379 meV. That doesn't count as a value, since without the coupling another level lies only 125 meV beyond them, and may be among those pairs.", "Without the coupling, the conduction edge isn't a threefold level that lies clear of the other bands, so it gets no split-off energy."]}, "run_times": {"this_property": ["r²SCAN single point, 2 runs (8 atoms): 5 s (36 k-points) and 13 s (160 k-points) on 4 vCPUs (AMD EPYC).", "r²SCAN single point with band energies, 2 runs (8 atoms, 36 k-points): 8 s (bands at 17 k-points) and 11 s (bands at 64 k-points) on 4 vCPUs (AMD EPYC).", "r²SCAN+SOC single point with band energies (8 atoms, 36 k-points, with a search for the band edges over many further k-points): 10 s on 16 vCPUs (AMD EPYC).", "Together these used 5.1 vCPU-minutes."]}}